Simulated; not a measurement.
{"formula": "Sc5Pb3", "space_group": "P6_3/mcm", "property": "relaxed structure and ground state", "method": {"name": "revPBE", "program": "dft", "in_general": "The crystal is relaxed with density functional theory in a plane-wave PAW code, using revPBE, a GGA functional, with spin. DFT starts from a learned potential's guess (PET-MAD or PET-OMat) where that lies near the starting structure, and from the starting structure too where the guess goes far. A few collinear magnetic orders are tried wherever a moment survives, and the relaxation keeps the starting symmetry unless such an order lowers it. All this is at 0 K, for perfectly ordered crystals, without zero-point energy, spin–orbit coupling, a Hubbard U or long-range dispersion forces."}, "values": {"volume_Å3_per_atom": 25.16, "density_g_per_cm3": 6.98, "formation_energy_eV_per_atom": -0.446, "band_gap_eV": 0.0, "magnetic_order": "none"}, "structure": {"cell": {"a": 8.623, "c": 6.252}, "sites": [["Sc", "4d", "1/3", "2/3", 0], ["Sc", "6g", 0.2345, 0, 0.25], ["Pb", "6g", 0.6062, 0, 0.25]], "relaxed_in": "revPBE", "starting_structure": "a measured one from the Crystallography Open Database", "before_relaxation": {"space_group": "P6_3/mcm", "cell": {"a": 8.467, "c": 6.158}, "sites": [["Sc", "4d", "1/3", "2/3", 0], ["Sc", "6g", 0.24, 0, 0.25], ["Pb", "6g", 0.606, 0, 0.25]]}}, "measured": ["Measured at an unlisted temperature: a = 8.467 Å and c = 6.158 Å (Jeitschko and Parthé, Acta Crystallographica 19, 275, 1965; COD 2310215). The relaxed volume is 5.3% larger. In the measured cell, the relaxed fractional coordinates put every atom within 0.05 Å of its measured place."], "notes_on_the_results": {"notes": ["Relaxed Sc₅Pb₃: space group P6_3/mcm, 16 atoms in the primitive cell, 25.16 Å³ per atom, 6.98 g/cm³", "Neighbours: Sc1 has 6 Pb at 3.08 Å and 8 Sc (2 at 3.13 and 6 at 3.73 Å). Sc2 has 5 Pb (2 at 2.96, 1 at 3.21 and 2 at 3.41 Å) and 10 Sc (2 at 3.50, 4 at 3.72 and 4 at 3.73 Å). Pb has 9 Sc at 2.96 to 3.41 Å and 2 Pb at 3.62 Å.", "Formation energy: −0.446 eV per atom, from hcp Sc (space group P6_3/mmc, ferromagnetic in revPBE, unlike the real metal) and fcc Pb (space group Fm-3m).", "Magnetism: no moments. No lower state came from starting with parallel or opposed spins.", "Band gap (revPBE): none, so it is a metal. The density of states at the Fermi level, averaged over about 0.1 eV, is 0.73 per eV per atom."]}, "run_times": {"this_calculation": ["The learned potential PET-MAD, first guess at the structure, which DFT may not use (16 atoms): 13 s on 4 vCPUs (AMD EPYC).", "revPBE single point, 9 runs (16 atoms): from 13 s to 40 s (both of those: 96 k-points, spin-polarised, light settings) on 4 vCPUs, summing to 3.2 min.", "revPBE single point, 2 runs (32 atoms, 48 k-points, spin-polarised, light settings): 18 to 19 s each on 16 vCPUs (AMD EPYC).", "revPBE relaxation (16 atoms, 150 k-points, 5 steps): 6 s on 16 vCPUs (AMD EPYC).", "revPBE single point with band energies (16 atoms, 175 k-points, bands at 78 k-points): 26 s on 16 vCPUs (Intel Xeon).", "Together these used 32 vCPU-minutes."]}}